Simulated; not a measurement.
{"property": "how strain changes a hop's barrier", "host": "4H-SiC", "formula": "SiC", "defect": "an interstitial N", "symbol": "N_i", "method": "Plane-wave PAW DFT, in a supercell of 160 sites with one k-point away from Γ, Gaussian smearing of 0.01 eV and no symmetry, at 0 K and without vibrations, dispersion or spin–orbit coupling. The starts are the lowest form and the highest saddle of the lowest path for long-range travel that a search with elastic bands had found in r²SCAN, without strain and with an older build. r²SCAN relaxed the atoms to 0.005 eV/Å without strain, and to 0.01 at each strain of the series. The saddle, to twice those forces, came from a minimum-mode search that tested its curvature and order once but not its ends, and was mostly followed by relaxations across that mode and our own Newton steps along it. HSE06 and PBEsol each moved the atoms again, without strain. Each method has its own lattice and elastic constants, and its cutoff's middle is 570 eV in r²SCAN, 510 eV in HSE06 and 510 eV in PBEsol. Each relaxed cell was searched for lower electronic states, with an open shell's net spin held. A strained one starts from the unstrained structure and magnetic order, so another form may come lower under strain. Dipoles come from the stress less the perfect supercell's, averaged over the defect's own symmetry.", "known_error": "This kind missed its check against measurements. The main methods missed five measured migration volumes, all small, by 93% of their mean size on average. Only one was in a host with a gap, germanium, where r²SCAN has the right sign but over twice the size. No saddle's anisotropy was checked. A migration volume can depend on the supercell's size, mostly in oxides and Ge. In r²SCAN a larger supercell changed 13 of 77 migration volumes by over 10% and 0.5 Å³, with a median of 19% among those. Ten of them were among the 32 in oxides, and two among the five in Ge.", "definitions": "Strain and stress are positive in tension. The conventional cell's a lies along x and its b in the plane of x and y, and tensors are listed as xx, yy, zz, yz, xz and xy. The elastic dipole is minus the formation energy's slope in the strain, with the atoms' chemical potentials fixed. The relaxation volume is that energy's slope in the pressure, where 1 Å³ is 6.24 meV/GPa. It's the crystal's change of volume at a fixed number of sites. An atom's listed neighbours are only its nearest, and may leave out bonds that are over about a tenth longer. The barrier is the saddle's energy over the lowest form's, which needn't lie beside it, and leaves out the defect's formation. The migration dipole is the saddle's less the mean over the lowest form's orientations, and a positive migration volume means that pressure raises the barrier. Under biaxial strain the crystal is a film on the named plane with a free face, and under uniaxial stress a bar along the named direction with free sides, both by linear elasticity. Slopes are for the printed orientation under each equivalent plane or direction. The series takes at each sign the one that lowers the energy most, as if the defect could turn, and does so for the form and the saddle separately, so it gives the easiest copy of this hop, which needn't be enough for long-range travel. The barrier's slopes hold only while a strain splits the lowest form's orientations by less than kT.", "notes": ["Another form lay within 0.15 eV of the lowest, and could fall below it under strain.", "This charge needn't be the stable one at a given Fermi level.", "Without strain, one such path runs only within one plane, or any equivalent one, and the search found none as low that spreads further.", "All the methods share a supercell and k-point that needn't have the host's symmetry. Where an unpaired electron has nearly equal orbitals to choose from, that can pick one or turn the dipole."], "host_crystal": {"space_group": "P6_3mc", "a_b_c_Å": {"r²SCAN": [3.078, 3.078, 10.077], "HSE06": [3.073, 3.073, 10.056], "PBEsol": [3.078, 3.078, 10.075]}, "volume_per_atom_Å3": {"r²SCAN": 10.33, "HSE06": 10.28, "PBEsol": 10.33}, "bulk_modulus_GPa": {"r²SCAN": 227, "HSE06": 232, "PBEsol": 222}, "elastic_constants_in_r²SCAN_GPa": {"C11": 525, "C12": 108, "C13": 51, "C33": 573, "C44": 172, "C66": 208}, "band_gap_eV": {"r²SCAN": 2.61, "HSE06": 3.15, "PBEsol": 2.12}, "gap_under_pressure_meV_per_GPa": {"r²SCAN": 2.3, "HSE06": 2.3, "PBEsol": 1.1}}, "lowest_form": {"charge": 0, "net_spin_μB": 1, "structure_in_r²SCAN": {"point_group_within_0.04_Å": "m", "in_words": "One N has 1 C at 1.38 Å and 2 Si at 1.68 to 1.71 Å, and lies 0.76 Å from a site of C, which in the perfect crystal has 4 neighbours at a mean 1.89 Å. One C has 1 N at 1.38 Å and 2 Si at 1.79 Å, and lies 0.61 Å from a site of C, which in the perfect crystal has 4 neighbours at a mean 1.89 Å. The largest moments, in μB, are 0.50 on C and 0.10 on N.", "nearest_atoms_Å": ["C 0.49 -0.28 0.40", "N -0.49 0.28 -0.40", "Si -0.08 0.05 -2.02", "Si -1.69 0.97 0.61", "Si 1.79 0.87 0.81", "Si 0.14 -1.98 0.81"]}, "Bader_charges_and_volumes_in_r²SCAN": "N -2.03 e and 11.5 Å³; C -1.12 e and 11.3 Å³; the perfect host's C -2.89 e and 16.5 Å³; the perfect host's Si +2.89 e and 4.2 Å³", "elastic_dipole_eV": {"r²SCAN": [22.2, 13.0, 13.7, -4.7, 8.1, -7.9], "HSE06": [22.2, 13.2, 13.7, -4.6, 8.0, -7.8], "PBEsol": [21.1, 12.3, 12.9, -4.2, 7.3, -7.6]}, "relaxation_volume_Å3": {"r²SCAN": 11.5, "HSE06": 11.3, "PBEsol": 11.2}}, "saddle": {"charge": 0, "net_spin_μB": 1, "structure_in_r²SCAN": {"point_group_within_0.04_Å": "1", "in_words": "One N lies between the sites, with 2 Si at 1.63 to 1.76 Å, 1 C at 1.75 Å and 1 C at 1.95 Å. The host's other largest moves are Si by 0.43 Å and C by 0.41 Å. The largest moments, in μB, are 0.41 on C and 0.14 on C.", "nearest_atoms_Å": ["N 0.00 0.00 0.00", "Si 1.24 -0.75 -0.75", "C 1.11 -0.68 1.17", "Si -0.72 0.38 1.56", "C -1.01 0.54 -1.58"]}, "Bader_charges_and_volumes_in_r²SCAN": "N -1.71 e and 10.8 Å³", "elastic_dipole_eV": {"r²SCAN": [24.7, 14.0, 6.5, -0.9, 1.9, -9.1], "HSE06": [24.1, 13.7, 6.3, -0.7, 1.5, -8.7], "PBEsol": [22.6, 12.9, 6.7, -0.1, 1.4, -7.9]}, "relaxation_volume_Å3": {"r²SCAN": 10.6, "HSE06": 10.1, "PBEsol": 10.1}}, "hop": {"largest_moves_between_its_ends": "N by (-0.5, 0.8, -1.5) Å", "barrier_eV": {"r²SCAN": 2.44, "HSE06": 2.55, "PBEsol": 2.24}, "migration_dipole_eV": {"r²SCAN": [7.1, -3.6, -7.2, -0.9, 1.9, -9.1], "HSE06": [6.4, -3.9, -7.4, -0.7, 1.5, -8.7], "PBEsol": [5.8, -3.9, -6.2, -0.1, 1.4, -7.9]}, "migration_volume_Å3": {"r²SCAN": -0.9, "HSE06": -1.2, "PBEsol": -1.0}, "slopes_of_the_barrier": {"meV_per_%_of_biaxial_strain": {"(0 0 1)": {"r²SCAN": -48, "HSE06": -39, "PBEsol": -33}}, "meV_per_%_of_strain_under_uniaxial_stress": {"[1 0 0]": {"r²SCAN": -84, "HSE06": -78, "PBEsol": -72}, "[1 1 0]": {"r²SCAN": 108, "HSE06": 107, "PBEsol": 99}, "[0 1 0]": {"r²SCAN": -81, "HSE06": -76, "PBEsol": -66}}}, "classical_rates_with_an_assumed_prefactor_of_1e13_per_s": {"at_400_°C": {"log10_of_hops_per_s": {"r²SCAN": -5.2, "HSE06": -6.1, "PBEsol": -3.8}, "factor_at_1_GPa_of_pressure": {"r²SCAN": 1.1, "HSE06": 1.1, "PBEsol": 1.1}, "range_of_the_methods_in_decades": 2.4}, "at_1000_°C": {"log10_of_hops_per_s": {"r²SCAN": 3.4, "HSE06": 2.9, "PBEsol": 4.1}, "factor_at_1_GPa_of_pressure": {"r²SCAN": 1.1, "HSE06": 1.1, "PBEsol": 1.1}, "range_of_the_methods_in_decades": 1.2}}}, "agreement_of_the_methods": "Each of the defect's volumes and slopes has 3 methods. Of the 7 that aren't close to zero, they agree on every sign, and their range is a median 14% of the largest size.", "series_in_r²SCAN": {"hydrostatic_pressure": {"volume_change_%": [-1.5, 0.0, 1.5], "pressure_GPa": [3.51, 0.0, -3.3], "lowest_form": {"change_in_formation_energy_meV": [248, 0, -240], "mean_distance_from_N_to_its_1_nearest_C_Å": [1.374, 1.377, 1.38]}, "saddle": {"change_in_formation_energy_meV": [228, 0, -222], "mean_distance_from_N_to_its_2_nearest_Si_Å": [1.693, 1.698, 1.703]}, "barrier_eV": [2.417, 2.437, 2.455]}, "biaxial_strain_on_(0 0 1)": {"strain_%": [-2.0, -1.0, 0.0, 1.0, 2.0], "stress_GPa": [-13.58, -6.51, 0.0, 5.98, 11.45], "volume_change_per_unit_strain": 1.82, "lowest_form": {"change_in_formation_energy_meV": [628, 324, 0, -328, -654], "mean_distance_from_N_to_its_1_nearest_C_Å": [1.37, 1.374, 1.377, 1.38, 1.383]}, "saddle": {"change_in_formation_energy_meV": [711, 366, 0, -386, -798], "mean_distance_from_N_to_its_2_nearest_Si_Å": [1.703, 1.697, 1.698, 1.701, 1.706]}, "barrier_eV": [2.52, 2.479, 2.437, 2.379, 2.294]}, "uniaxial_stress_along_[1 0 0]_unless_another_is_named": {"strain_%": [-1.0, 0.0, 1.0], "stress_GPa": [-5.12, 0.0, 4.86], "volume_change_per_unit_strain": 0.73, "lowest_form": {"direction": ["[1 1 0]", null, "[1 0 0]"], "change_in_formation_energy_meV": [20, 0, -188], "mean_distance_from_N_to_its_1_nearest_C_Å": [1.375, 1.377, 1.378]}, "saddle": {"direction": ["[1 1 0]", null, "[1 0 0]"], "change_in_formation_energy_meV": [23, 0, -220], "mean_distance_from_N_to_its_2_nearest_Si_Å": [1.699, 1.698, 1.7]}, "barrier_eV": [2.439, 2.437, 2.405]}}, "run_times": ["r²SCAN relaxation and search for lower states of the perfect supercell, in the DFT code (160 atoms): 89 s on 8 vCPUs (AMD EPYC).", "r²SCAN relaxation and search for lower states, in the DFT code (161 atoms): 413 s on 8 vCPUs (AMD EPYC).", "r²SCAN relaxations and searches for lower states under strain of the perfect supercell, in the DFT code, 4 runs (160 atoms): 114 to 222 s each on 8 vCPUs (AMD EPYC).", "r²SCAN relaxations and searches for lower states under strain, in the DFT code (161 atoms): 1,486 s on 8 vCPUs (AMD EPYC).", "r²SCAN saddle search and search for lower states, in the DFT code (161 atoms): 1,360 s on 8 vCPUs (AMD EPYC).", "r²SCAN saddle searches and searches for lower states under strain, in the DFT code (161 atoms): 2,603 s on 8 vCPUs (AMD EPYC).", "HSE06 relaxation and search for lower states of the perfect supercell, in the DFT code (160 atoms): 21 s on one H100.", "HSE06 relaxation and search for lower states, in the DFT code (161 atoms): 25 s on one H200.", "HSE06 saddle search and search for lower states, in the DFT code (161 atoms): 48 s on one H200.", "PBEsol relaxation and search for lower states of the perfect supercell, in the DFT code (160 atoms): 37 s on 8 vCPUs (AMD EPYC).", "PBEsol relaxation and search for lower states, in the DFT code (161 atoms): 181 s on 8 vCPUs (Intel Xeon).", "PBEsol saddle search and search for lower states, in the DFT code (161 atoms): 337 s on 8 vCPUs (Intel Xeon)."]}